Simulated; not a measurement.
{"formula": "Fe2AlSi", "space_group": "P4/mmm", "property": "Bader charges", "method": {"name": "r²SCAN, with Bader's analysis of the density", "program": "our DFT code", "known_error": "In our tests on over 100 crystals, our DFT code's and VASP's mean charges of an element differed by 0.01 e in the median, and by about 0.3 e at most, in perchlorates, where our DFT code's match a calculation with all the electrons."}, "notes": ["A Bader charge is not an oxidation state: in a salt it's usually smaller, and in an alloy it also counts how the atoms share the space.", "Our own script averages the atoms' charges, and gives any maximum of the density on a bond between two like atoms of a non-metal or metalloid to those atoms.", "Electrons between the atoms, as in an electride, count as an atom's unless the density has a maximum there.", "The remaining notes are on the crystal's structure and ground state.", "r²SCAN puts the magnetic metals Cr, Fe and Co too low in energy beside many of their compounds, so one that has been made can seem unstable, most of all where that element is among its competing phases."], "caution": "The crystal's structure or ground state is in some doubt; see the notes after the results.", "structure": {"cell": {"a": 2.779, "c": 5.578}, "sites": [["Fe", "2g", 0, 0, 0.2659], ["Al", "1c", 0.5, 0.5, 0], ["Si", "1d", 0.5, 0.5, 0.5]], "relaxed_in": "r²SCAN", "starting_structure": "a calculated one from the Alexandria database"}, "values": {"mean_charges_e": {"Fe": -1.2, "Al": 2.07, "Si": 0.34}, "mean_basin_volumes_Å3": {"Fe": 14.0, "Al": 4.7, "Si": 10.3}}, "ground_state": {"method": "r²SCAN", "program": "our DFT code", "energy_above_hull_meV_per_atom": 28, "magnetic_order": "ferromagnetic", "kind_of_order_is_decided_in_this_method": false}, "notes_on_the_results": {"notes": ["The remaining notes are on the crystal's structure and ground state.", "The magnetic order is undecided, since the lowest states are too close to rank with confidence. DFT often gives a metal weak moments that the real one lacks, so this one's may not be real."]}, "run_times": {"this_property": ["Our DFT code, r²SCAN single point with Bader charges (4 atoms, 4,624 k-points, spin-polarised): 71 s on 4 vCPUs (AMD EPYC)."]}}